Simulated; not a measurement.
{"material": "amorphous Ti₀.₉B₀.₁O₁.₁₉N₀.₅₁ on 4H-SiC", "family": "amorphous insulators on GaN and silicon carbide", "design": {"channel": "4H-SiC", "host": "Ti", "guest": "B", "share": 0.1, "nitrogen": 0.3}, "what": "one periodic stack of amorphous Ti₀.₉B₀.₁O₁.₁₉N₀.₅₁ and 4H-SiC(0001), with two interfaces", "formula": "Ti36B4C120H24N24O54Si120", "method": "Quenched from the melt with the learned potential PET-MAD, and partly relaxed in r²SCAN with the channel's inner planes held. The barriers use this stack's line-up, HSE06 edges for the channel, and dielectric-dependent PBE0 edges for the vibrating glass. The channel is two mirrored halves, whose backs are capped with hydrogen and face each other across a gap.", "check_against_measurements": {"summary": "Barriers for holes were compared with 18 photoemission values from three groups, mostly of simple oxides on GaN. A change of insulator within one group's values was 0.63 eV off, against 1.03 eV for predicting no change, but among the metal oxides alone it was hardly better than predicting no change. Barriers for electrons failed the same check (1.6 eV off, no better than no change), and oxynitrides, the interface's own dipole and the other properties are unchecked.", "properties": {"barrier for holes": {"bar": "missed, with an error in a change of 0.63 eV, where 0.5 was allowed and predicting no change gives 1.03", "least_change_taken_as_resolved": "0.65 eV"}}, "failed": {"barrier for electrons": "an error in a change of 1.63 eV, against a bar of 0.50 and 1.60 for predicting no change"}}, "known_limit": "Against 12 measured cases on GaN and SiC, ten of this method's conduction edges were within about 0.8 eV, as often high as low. MgO's was about 3 eV too low, and that of an oxide of Al and Ti 1.5 eV too high. So a change in the barrier for electrons between insulators was no better than predicting none.", "caveats": ["By our own rule, a cell is partly crystallised if its cations' strongest Bragg peak is over half a perfect crystal's. Glassy ones have 0.15 to 0.4 of it, and some lie between.", "The hybrid's gaps of these glasses can miss those of real films by about 2 eV either way. Silica's is 9.9 eV against a measured 8.9 (Afanas'ev and Stesmans, 2000), and MgO's barriers on GaN are 2.3 eV for holes and 0.1 for electrons, against a measured 1.2 and 2.8 (Supardan and colleagues, 2019)."], "quench_ps": 13.8, "partly_crystallised": false, "strongest_bragg_peak_of_the_cations": 0.383, "barriers_ev": {"electrons": -0.446, "holes": 0.605}, "r2scan_gap_at_one_k_point_ev": 1.571, "largest_force_left_ev_angstrom": 0.371, "structure_from_learned_potential": {"lattice_angstrom": [[9.228, 5.328, 0.0], [-9.228, 5.328, 0.0], [0.0, 0.0, 44.375]], "sites_fractional": [["Si", 0.0012, 0.5028, 0.6174], ["Si", 0.1697, 0.8388, 0.6186], ["Si", 0.9991, 0.9984, 0.6189], ["Si", 0.1644, 0.3348, 0.6186], ["Si", 0.3311, 0.6712, 0.6184], ["Si", 0.3367, 0.1709, 0.6181], ["Si", 0.5028, 0.5056, 0.618], ["Si", 0.6664, 0.8373, 0.6185], ["Si", 0.5009, 0.0048, 0.617], ["Si", 0.6686, 0.3402, 0.6181], ["Si", 0.8367, 0.6704, 0.6175], ["Si", 0.8356, 0.1714, 0.6168], ["C", 0.1661, 0.6704, 0.6035], ["C", 0.3348, 0.0041, 0.6035], ["C", 0.167, 0.1681, 0.605], ["C", 0.3334, 0.5031, 0.6049], ["C", 0.4996, 0.8362, 0.6037], ["C", 0.5012, 0.3378, 0.6037], ["C", 0.6691, 0.6715, 0.6039], ["C", 0.8344, 0.0028, 0.6039], ["C", 0.668, 0.1719, 0.6036], ["C", 0.8348, 0.5031, 0.6034], ["C", 0.0025, 0.8356, 0.6034], ["C", 0.0008, 0.3365, 0.603], ["Si", 0.1664, 0.6674, 0.561], ["Si", 0.3333, 0.0005, 0.5609], ["Si", 0.1665, 0.1667, 0.5616], ["Si", 0.3332, 0.5005, 0.5615], ["Si", 0.4998, 0.8336, 0.5611], ["Si", 0.5002, 0.3341, 0.561], ["Si", 0.6671, 0.6677, 0.5611], ["Si", 0.8335, 0.0002, 0.5612], ["Si", 0.6668, 0.1677, 0.5609], ["Si", 0.8335, 0.5005, 0.5609], ["Si", 0.0005, 0.8336, 0.561], ["Si", 0.0001, 0.3338, 0.5607], ["C", 0.1667, 0.5, 0.5468], ["C", 0.3333, 0.8333, 0.5468], ["C", 0.1667, 1.0, 0.5468], ["C", 0.3333, 0.3333, 0.5468], ["C", 0.5, 0.6667, 0.5468], ["C", 0.5, 0.1667, 0.5468], ["C", 0.6667, 0.5, 0.5468], ["C", 0.8333, 0.8333, 0.5468], ["C", 0.6667, 1.0, 0.5468], ["C", 0.8333, 0.3333, 0.5468], ["C", 0.0, 0.6667, 0.5468], ["C", 0.0, 0.1667, 0.5468], ["Si", 0.1667, 0.5, 0.5041], ["Si", 0.3333, 0.8333, 0.5041], ["Si", 0.1667, 1.0, 0.5041], ["Si", 0.3333, 0.3333, 0.5041], ["Si", 0.5, 0.6667, 0.5041], ["Si", 0.5, 0.1667, 0.5041], ["Si", 0.6667, 0.5, 0.5041], ["Si", 0.8333, 0.8333, 0.5041], ["Si", 0.6667, 1.0, 0.5041], ["Si", 0.8333, 0.3333, 0.5041], ["Si", 0.0, 0.6667, 0.5041], ["Si", 0.0, 0.1667, 0.5041], ["C", 0.1667, 0.6667, 0.4899], ["C", 0.3333, 0.0, 0.4899], ["C", 0.1667, 0.1667, 0.4899], ["C", 0.3333, 0.5, 0.4899], ["C", 0.5, 0.8333, 0.4899], ["C", 0.5, 0.3333, 0.4899], ["C", 0.6667, 0.6667, 0.4899], ["C", 0.8333, 0.0, 0.4899], ["C", 0.6667, 0.1667, 0.4899], ["C", 0.8333, 0.5, 0.4899], ["C", 0.0, 0.8333, 0.4899], ["C", 0.0, 0.3333, 0.4899], ["Si", 0.1667, 0.6667, 0.4473], ["Si", 0.3333, 0.0, 0.4473], ["Si", 0.1667, 0.1667, 0.4473], ["Si", 0.3333, 0.5, 0.4473], ["Si", 0.5, 0.8333, 0.4473], ["Si", 0.5, 0.3333, 0.4473], ["Si", 0.6667, 0.6667, 0.4473], ["Si", 0.8333, 0.0, 0.4473], ["Si", 0.6667, 0.1667, 0.4473], ["Si", 0.8333, 0.5, 0.4473], ["Si", 0.0, 0.8333, 0.4473], ["Si", 0.0, 0.3333, 0.4473], ["C", 1.0, 0.5, 0.4333], ["C", 0.1667, 0.8333, 0.4333], ["C", 0.0, 0.0, 0.4333], ["C", 0.1667, 0.3333, 0.4333], ["C", 0.3333, 0.6667, 0.4333], ["C", 0.3333, 0.1667, 0.4333], ["C", 0.5, 0.5, 0.4333], ["C", 0.6667, 0.8333, 0.4333], ["C", 0.5, 1.0, 0.4333], ["C", 0.6667, 0.3333, 0.4333], ["C", 0.8333, 0.6667, 0.4333], ["C", 0.8333, 0.1667, 0.4333], ["Si", 1.0, 0.5, 0.3906], ["Si", 0.1667, 0.8333, 0.3906], ["Si", 0.0, 0.0, 0.3906], ["Si", 0.1667, 0.3333, 0.3906], ["Si", 0.3333, 0.6667, 0.3906], ["Si", 0.3333, 0.1667, 0.3906], ["Si", 0.5, 0.5, 0.3906], ["Si", 0.6667, 0.8333, 0.3906], ["Si", 0.5, 1.0, 0.3906], ["Si", 0.6667, 0.3333, 0.3906], ["Si", 0.8333, 0.6667, 0.3906], ["Si", 0.8333, 0.1667, 0.3906], ["C", 0.1667, 0.6667, 0.3764], ["C", 0.3333, 0.0, 0.3764], ["C", 0.1667, 0.1667, 0.3764], ["C", 0.3333, 0.5, 0.3764], ["C", 0.5, 0.8333, 0.3764], ["C", 0.5, 0.3333, 0.3764], ["C", 0.6667, 0.6667, 0.3764], ["C", 0.8333, 0.0, 0.3764], ["C", 0.6667, 0.1667, 0.3764], ["C", 0.8333, 0.5, 0.3764], ["C", 0.0, 0.8333, 0.3764], ["C", 0.0, 0.3333, 0.3764], ["H", 0.1667, 0.6667, 0.3523], ["H", 0.3333, 0.0, 0.3523], ["H", 0.1667, 0.1667, 0.3523], ["H", 0.3333, 0.5, 0.3523], ["H", 0.5, 0.8333, 0.3523], ["H", 0.5, 0.3333, 0.3523], ["H", 0.6667, 0.6667, 0.3523], ["H", 0.8333, 0.0, 0.3523], ["H", 0.6667, 0.1667, 0.3523], ["H", 0.8333, 0.5, 0.3523], ["H", 0.0, 0.8333, 0.3523], ["H", 0.0, 0.3333, 0.3523], ["Si", 0.0026, 0.498, 0.9999], ["Si", 0.1726, 0.8354, 0.9966], ["Si", 0.9997, 0.9969, 0.0005], ["Si", 0.1642, 0.3314, 0.0015], ["Si", 0.3321, 0.6636, 0.0004], ["Si", 0.3377, 0.1721, 0.0001], ["Si", 0.5001, 0.4981, 0.0011], ["Si", 0.6647, 0.8301, 0.999], ["Si", 0.5025, 0.9967, 0.0006], ["Si", 0.6663, 0.3313, 0.0006], ["Si", 0.8326, 0.6625, 0.0001], ["Si", 0.8364, 0.1682, 0.0001], ["C", 0.1672, 0.6678, 0.0137], ["C", 0.3359, 0.0013, 0.0127], ["C", 0.1667, 0.165, 0.0146], ["C", 0.333, 0.4978, 0.0142], ["C", 0.4995, 0.8299, 0.0142], ["C", 0.5029, 0.3347, 0.0151], ["C", 0.6679, 0.6662, 0.0143], ["C", 0.8323, 0.9983, 0.0132], ["C", 0.6678, 0.1648, 0.0144], ["C", 0.8348, 0.4979, 0.014], ["C", 0.0022, 0.8303, 0.0126], ["C", 0.9999, 0.3325, 0.0152], ["Si", 0.1666, 0.6674, 0.0563], ["Si", 0.3334, 0.9998, 0.0561], ["Si", 0.1666, 0.1663, 0.0569], ["Si", 0.3332, 0.4997, 0.0569], ["Si", 0.4999, 0.8327, 0.0568], ["Si", 0.5005, 0.3335, 0.0572], ["Si", 0.6671, 0.6668, 0.0568], ["Si", 0.8329, 0.9997, 0.0564], ["Si", 0.6669, 0.1664, 0.0568], ["Si", 0.8337, 0.4998, 0.0567], ["Si", 0.0009, 0.8325, 0.0561], ["Si", 0.9997, 0.3332, 0.0572], ["C", 0.1667, 0.5, 0.0708], ["C", 0.3333, 0.8333, 0.0708], ["C", 0.1667, 1.0, 0.0708], ["C", 0.3333, 0.3333, 0.0708], ["C", 0.5, 0.6667, 0.0708], ["C", 0.5, 0.1667, 0.0708], ["C", 0.6667, 0.5, 0.0708], ["C", 0.8333, 0.8333, 0.0708], ["C", 0.6667, 1.0, 0.0708], ["C", 0.8333, 0.3333, 0.0708], ["C", 0.0, 0.6667, 0.0708], ["C", 0.0, 0.1667, 0.0708], ["Si", 0.1667, 0.5, 0.1135], ["Si", 0.3333, 0.8333, 0.1135], ["Si", 0.1667, 1.0, 0.1135], ["Si", 0.3333, 0.3333, 0.1135], ["Si", 0.5, 0.6667, 0.1135], ["Si", 0.5, 0.1667, 0.1135], ["Si", 0.6667, 0.5, 0.1135], ["Si", 0.8333, 0.8333, 0.1135], ["Si", 0.6667, 1.0, 0.1135], ["Si", 0.8333, 0.3333, 0.1135], ["Si", 0.0, 0.6667, 0.1135], ["Si", 0.0, 0.1667, 0.1135], ["C", 0.1667, 0.6667, 0.1277], ["C", 0.3333, 0.0, 0.1277], ["C", 0.1667, 0.1667, 0.1277], ["C", 0.3333, 0.5, 0.1277], ["C", 0.5, 0.8333, 0.1277], ["C", 0.5, 0.3333, 0.1277], ["C", 0.6667, 0.6667, 0.1277], ["C", 0.8333, 0.0, 0.1277], ["C", 0.6667, 0.1667, 0.1277], ["C", 0.8333, 0.5, 0.1277], ["C", 0.0, 0.8333, 0.1277], ["C", 0.0, 0.3333, 0.1277], ["Si", 0.1667, 0.6667, 0.1702], ["Si", 0.3333, 0.0, 0.1702], ["Si", 0.1667, 0.1667, 0.1702], ["Si", 0.3333, 0.5, 0.1702], ["Si", 0.5, 0.8333, 0.1702], ["Si", 0.5, 0.3333, 0.1702], ["Si", 0.6667, 0.6667, 0.1702], ["Si", 0.8333, 0.0, 0.1702], ["Si", 0.6667, 0.1667, 0.1702], ["Si", 0.8333, 0.5, 0.1702], ["Si", 0.0, 0.8333, 0.1702], ["Si", 0.0, 0.3333, 0.1702], ["C", 1.0, 0.5, 0.1843], ["C", 0.1667, 0.8333, 0.1843], ["C", 0.0, 0.0, 0.1843], ["C", 0.1667, 0.3333, 0.1843], ["C", 0.3333, 0.6667, 0.1843], ["C", 0.3333, 0.1667, 0.1843], ["C", 0.5, 0.5, 0.1843], ["C", 0.6667, 0.8333, 0.1843], ["C", 0.5, 1.0, 0.1843], ["C", 0.6667, 0.3333, 0.1843], ["C", 0.8333, 0.6667, 0.1843], ["C", 0.8333, 0.1667, 0.1843], ["Si", 1.0, 0.5, 0.227], ["Si", 0.1667, 0.8333, 0.227], ["Si", 0.0, 0.0, 0.227], ["Si", 0.1667, 0.3333, 0.227], ["Si", 0.3333, 0.6667, 0.227], ["Si", 0.3333, 0.1667, 0.227], ["Si", 0.5, 0.5, 0.227], ["Si", 0.6667, 0.8333, 0.227], ["Si", 0.5, 1.0, 0.227], ["Si", 0.6667, 0.3333, 0.227], ["Si", 0.8333, 0.6667, 0.227], ["Si", 0.8333, 0.1667, 0.227], ["C", 0.1667, 0.6667, 0.2412], ["C", 0.3333, 0.0, 0.2412], ["C", 0.1667, 0.1667, 0.2412], ["C", 0.3333, 0.5, 0.2412], ["C", 0.5, 0.8333, 0.2412], ["C", 0.5, 0.3333, 0.2412], ["C", 0.6667, 0.6667, 0.2412], ["C", 0.8333, 0.0, 0.2412], ["C", 0.6667, 0.1667, 0.2412], ["C", 0.8333, 0.5, 0.2412], ["C", 0.0, 0.8333, 0.2412], ["C", 0.0, 0.3333, 0.2412], ["H", 0.1667, 0.6667, 0.2653], ["H", 0.3333, 0.0, 0.2653], ["H", 0.1667, 0.1667, 0.2653], ["H", 0.3333, 0.5, 0.2653], ["H", 0.5, 0.8333, 0.2653], ["H", 0.5, 0.3333, 0.2653], ["H", 0.6667, 0.6667, 0.2653], ["H", 0.8333, 0.0, 0.2653], ["H", 0.6667, 0.1667, 0.2653], ["H", 0.8333, 0.5, 0.2653], ["H", 0.0, 0.8333, 0.2653], ["H", 0.0, 0.3333, 0.2653], ["O", 0.1503, 0.3207, 0.8568], ["N", 0.52, 0.6643, 0.7174], ["Ti", 0.9513, 0.1368, 0.8397], ["O", 0.9905, 0.6391, 0.9179], ["Ti", 0.1544, 0.1521, 0.9442], ["O", 0.8102, 0.8041, 0.7732], ["O", 0.5812, 0.1174, 0.8469], ["Ti", 0.0135, 0.3439, 0.9341], ["O", 0.8423, 0.6702, 0.6547], ["O", 0.3375, 0.8644, 0.7057], ["Ti", 0.6465, 0.6495, 0.9422], ["N", 0.271, 0.1847, 0.7544], ["O", 0.0653, 0.6291, 0.7864], ["O", 0.4647, 0.1924, 0.7075], ["Ti", 0.694, 0.1637, 0.8813], ["O", 0.6606, 0.4853, 0.9172], ["O", 0.0091, 0.6699, 0.6975], ["O", 0.8659, 0.6074, 0.7516], ["N", 0.6686, 0.0196, 0.9074], ["B", 0.2067, 0.0898, 0.7324], ["Ti", 0.8844, 0.4463, 0.7768], ["O", 0.0509, 0.2132, 0.8055], ["N", 0.5208, 0.1561, 0.9109], ["Ti", 0.8156, 0.4848, 0.9355], ["Ti", 0.7232, 0.6369, 0.7396], ["O", 0.7846, 0.9826, 0.8257], ["Ti", 0.6449, 0.1758, 0.7892], ["O", 0.3583, 0.8116, 0.9152], ["O", 0.1842, 0.5198, 0.7041], ["Ti", 0.5008, 0.3524, 0.6838], ["O", 0.0069, 0.0002, 0.9636], ["O", 0.8132, 0.6434, 0.9627], ["O", 0.8128, 0.3189, 0.8082], ["N", 0.3226, 0.7677, 0.7671], ["Ti", 0.8564, 0.6205, 0.845], ["N", 0.6637, 0.3242, 0.9617], ["O", 0.0858, 0.2284, 0.9135], ["Ti", 0.9848, 0.8448, 0.6846], ["O", 0.5645, 0.4831, 0.7643], ["N", 0.6266, 0.4233, 0.8517], ["Ti", 0.8335, 0.5061, 0.6835], ["O", 0.6492, 0.0404, 0.712], ["N", 0.651, 0.8105, 0.9604], ["N", 0.1512, 0.8445, 0.8875], ["Ti", 0.1834, 0.6689, 0.9396], ["O", 0.5159, 0.7349, 0.7872], ["B", 0.043, 0.6929, 0.8894], ["N", 0.3414, 0.1966, 0.9621], ["O", 0.316, 0.68, 0.6548], ["Ti", 0.34, 0.5114, 0.7245], ["O", 0.8309, 0.1712, 0.6543], ["Ti", 0.7041, 0.8881, 0.7898], ["Ti", 0.3174, 0.017, 0.6849], ["Ti", 0.4864, 0.9379, 0.7449], ["O", 0.356, 0.1769, 0.6551], ["O", 0.1421, 0.8549, 0.7684], ["O", 0.3656, 0.3767, 0.7059], ["Ti", 0.2022, 0.7061, 0.6832], ["O", 0.8882, 0.2531, 0.8623], ["N", 0.7112, 0.3016, 0.7554], ["B", 0.182, 0.7501, 0.773], ["O", 0.5223, 0.9937, 0.9633], ["N", 0.6883, 0.0319, 0.7692], ["O", 0.8409, 0.1827, 0.9627], ["Ti", 0.6596, 0.1589, 0.9419], ["N", 0.9906, 0.5836, 0.8655], ["O", 0.5154, 0.5127, 0.6551], ["N", 0.1578, 0.9991, 0.7083], ["N", 0.2464, 0.1103, 0.9118], ["Ti", 0.9596, 0.7563, 0.7855], ["O", 0.8582, 0.3633, 0.7019], ["Ti", 0.494, 0.2303, 0.8412], ["O", 0.7954, 0.5649, 0.8047], ["Ti", 0.8215, 0.223, 0.735], ["O", 0.1237, 0.4915, 0.9065], ["O", 0.5664, 0.6899, 0.9083], ["O", 0.7946, 0.6873, 0.8764], ["O", 0.1419, 0.3292, 0.6549], ["O", 0.4077, 0.3812, 0.8943], ["Ti", 0.293, 0.9617, 0.9198], ["O", 0.8224, 0.3213, 0.9155], ["B", 0.3776, 0.6754, 0.7755], ["O", 0.5117, 0.0166, 0.6544], ["Ti", 0.211, 0.3987, 0.8073], ["N", 0.1944, 0.8383, 0.9571], ["O", 0.6728, 0.3601, 0.6551], ["Ti", 0.5965, 0.5628, 0.8724], ["N", 0.0108, 0.4919, 0.961], ["Ti", 0.469, 0.2878, 0.9272], ["O", 0.2913, 0.1332, 0.8518], ["O", 0.9993, 0.4987, 0.6546], ["Ti", 0.2261, 0.2363, 0.8814], ["Ti", 0.1185, 0.9463, 0.8556], ["O", 0.5942, 0.632, 0.8358], ["O", 0.1694, 0.5224, 0.8291], ["Ti", 0.0607, 0.4502, 0.8632], ["Ti", 0.6397, 0.6873, 0.6843], ["O", 0.9677, 0.2071, 0.7101], ["O", 0.3711, 0.4016, 0.8168], ["N", 0.6695, 0.5028, 0.7035], ["N", 0.4576, 0.068, 0.7617], ["Ti", 0.4695, 0.2531, 0.7547], ["N", 0.1856, 0.8546, 0.6578], ["O", 0.9893, 0.974, 0.6552], ["N", 0.5175, 0.2692, 0.8011], ["O", 0.0223, 0.0447, 0.865], ["N", 0.6568, 0.8431, 0.6575], ["Ti", 0.5738, 0.4808, 0.8075], ["Ti", 0.0257, 0.3477, 0.6839], ["O", 0.2994, 0.5233, 0.77], ["O", 0.3231, 0.6579, 0.9636], ["O", 0.1465, 0.3204, 0.9645], ["O", 0.9714, 0.3544, 0.7584], ["Ti", 0.6681, 0.0144, 0.6729], ["Ti", 0.5444, 0.842, 0.9259], ["N", 0.9994, 0.8116, 0.8272], ["O", 0.5032, 0.5003, 0.9637], ["N", 0.8174, 0.7873, 0.7077]]}, "structure_after_r2scan": {"lattice_angstrom": [[9.228, 5.328, 0.0], [-9.228, 5.328, 0.0], [0.0, 0.0, 44.375]], "sites_fractional": [["Si", 0.0002, 0.5015, 0.6169], ["Si", 0.1695, 0.8385, 0.6183], ["Si", 0.9986, 0.9975, 0.6186], ["Si", 0.1642, 0.3339, 0.6181], ["Si", 0.3309, 0.6707, 0.6179], ["Si", 0.3371, 0.1704, 0.6176], ["Si", 0.5024, 0.5047, 0.6176], ["Si", 0.6665, 0.8374, 0.6179], ["Si", 0.5013, 0.0041, 0.6167], ["Si", 0.6686, 0.3393, 0.6179], ["Si", 0.8361, 0.6695, 0.6172], ["Si", 0.8357, 0.1706, 0.6165], ["C", 0.1655, 0.6695, 0.6033], ["C", 0.3352, 0.0037, 0.6033], ["C", 0.1671, 0.1673, 0.6049], ["C", 0.3333, 0.5025, 0.6047], ["C", 0.4994, 0.8358, 0.6034], ["C", 0.5014, 0.3373, 0.6035], ["C", 0.6689, 0.6709, 0.6038], ["C", 0.8348, 0.0028, 0.6036], ["C", 0.6683, 0.1713, 0.6035], ["C", 0.8344, 0.5026, 0.6032], ["C", 0.0018, 0.8349, 0.6033], ["C", 0.0006, 0.3357, 0.6028], ["Si", 0.1661, 0.6673, 0.5609], ["Si", 0.3334, 0.0003, 0.5608], ["Si", 0.1666, 0.1664, 0.5615], ["Si", 0.3331, 0.5003, 0.5614], ["Si", 0.4997, 0.8335, 0.5609], ["Si", 0.5002, 0.3339, 0.561], ["Si", 0.6672, 0.6677, 0.5611], ["Si", 0.8336, 0.0002, 0.561], ["Si", 0.6669, 0.1677, 0.5609], ["Si", 0.8335, 0.5004, 0.5608], ["Si", 0.0005, 0.8334, 0.561], ["Si", 0.9999, 0.3335, 0.5606], ["C", 0.1667, 0.5, 0.5468], ["C", 0.3333, 0.8333, 0.5468], ["C", 0.1667, 1.0, 0.5468], ["C", 0.3333, 0.3333, 0.5468], ["C", 0.5, 0.6667, 0.5468], ["C", 0.5, 0.1667, 0.5468], ["C", 0.6667, 0.5, 0.5468], ["C", 0.8333, 0.8333, 0.5468], ["C", 0.6667, 1.0, 0.5468], ["C", 0.8333, 0.3333, 0.5468], ["C", 0.0, 0.6667, 0.5468], ["C", 0.0, 0.1667, 0.5468], ["Si", 0.1667, 0.5, 0.5041], ["Si", 0.3333, 0.8333, 0.5041], ["Si", 0.1667, 1.0, 0.5041], ["Si", 0.3333, 0.3333, 0.5041], ["Si", 0.5, 0.6667, 0.5041], ["Si", 0.5, 0.1667, 0.5041], ["Si", 0.6667, 0.5, 0.5041], ["Si", 0.8333, 0.8333, 0.5041], ["Si", 0.6667, 1.0, 0.5041], ["Si", 0.8333, 0.3333, 0.5041], ["Si", 0.0, 0.6667, 0.5041], ["Si", 0.0, 0.1667, 0.5041], ["C", 0.1667, 0.6667, 0.4899], ["C", 0.3333, 0.0, 0.4899], ["C", 0.1667, 0.1667, 0.4899], ["C", 0.3333, 0.5, 0.4899], ["C", 0.5, 0.8333, 0.4899], ["C", 0.5, 0.3333, 0.4899], ["C", 0.6667, 0.6667, 0.4899], ["C", 0.8333, 0.0, 0.4899], ["C", 0.6667, 0.1667, 0.4899], ["C", 0.8333, 0.5, 0.4899], ["C", 0.0, 0.8333, 0.4899], ["C", 0.0, 0.3333, 0.4899], ["Si", 0.1667, 0.6667, 0.4473], ["Si", 0.3333, 0.0, 0.4473], ["Si", 0.1667, 0.1667, 0.4473], ["Si", 0.3333, 0.5, 0.4473], ["Si", 0.5, 0.8333, 0.4473], ["Si", 0.5, 0.3333, 0.4473], ["Si", 0.6667, 0.6667, 0.4473], ["Si", 0.8333, 0.0, 0.4473], ["Si", 0.6667, 0.1667, 0.4473], ["Si", 0.8333, 0.5, 0.4473], ["Si", 0.0, 0.8333, 0.4473], ["Si", 0.0, 0.3333, 0.4473], ["C", 1.0, 0.5, 0.4333], ["C", 0.1667, 0.8333, 0.4333], ["C", 0.0, 0.0, 0.4333], ["C", 0.1667, 0.3333, 0.4333], ["C", 0.3333, 0.6667, 0.4333], ["C", 0.3333, 0.1667, 0.4333], ["C", 0.5, 0.5, 0.4333], ["C", 0.6667, 0.8333, 0.4333], ["C", 0.5, 1.0, 0.4333], ["C", 0.6667, 0.3333, 0.4333], ["C", 0.8333, 0.6667, 0.4333], ["C", 0.8333, 0.1667, 0.4333], ["Si", 1.0, 0.5, 0.3906], ["Si", 0.1667, 0.8333, 0.3906], ["Si", 0.0, 0.0, 0.3906], ["Si", 0.1667, 0.3333, 0.3906], ["Si", 0.3333, 0.6667, 0.3906], ["Si", 0.3333, 0.1667, 0.3906], ["Si", 0.5, 0.5, 0.3906], ["Si", 0.6667, 0.8333, 0.3906], ["Si", 0.5, 1.0, 0.3906], ["Si", 0.6667, 0.3333, 0.3906], ["Si", 0.8333, 0.6667, 0.3906], ["Si", 0.8333, 0.1667, 0.3906], ["C", 0.1667, 0.6667, 0.3764], ["C", 0.3333, 0.0, 0.3764], ["C", 0.1667, 0.1667, 0.3764], ["C", 0.3333, 0.5, 0.3764], ["C", 0.5, 0.8333, 0.3764], ["C", 0.5, 0.3333, 0.3764], ["C", 0.6667, 0.6667, 0.3764], ["C", 0.8333, 0.0, 0.3764], ["C", 0.6667, 0.1667, 0.3764], ["C", 0.8333, 0.5, 0.3764], ["C", 0.0, 0.8333, 0.3764], ["C", 0.0, 0.3333, 0.3764], ["H", 0.1667, 0.6667, 0.3523], ["H", 0.3333, 0.0, 0.3523], ["H", 0.1667, 0.1667, 0.3523], ["H", 0.3333, 0.5, 0.3523], ["H", 0.5, 0.8333, 0.3523], ["H", 0.5, 0.3333, 0.3523], ["H", 0.6667, 0.6667, 0.3523], ["H", 0.8333, 0.0, 0.3523], ["H", 0.6667, 0.1667, 0.3523], ["H", 0.8333, 0.5, 0.3523], ["H", 0.0, 0.8333, 0.3523], ["H", 0.0, 0.3333, 0.3523], ["Si", 0.9998, 0.4971, 0.0001], ["Si", 0.1692, 0.8326, 0.9967], ["Si", 0.9972, 0.9957, 0.0004], ["Si", 0.1628, 0.3297, 0.001], ["Si", 0.3304, 0.6619, 0.0006], ["Si", 0.3335, 0.1662, 0.999], ["Si", 0.4983, 0.4959, 0.0008], ["Si", 0.6629, 0.8277, 0.9988], ["Si", 0.5006, 0.9941, 0.0005], ["Si", 0.6642, 0.3302, 0.0005], ["Si", 0.8312, 0.6621, 0.0001], ["Si", 0.8346, 0.1667, 0.0003], ["C", 0.1658, 0.666, 0.0139], ["C", 0.3342, 0.9986, 0.0127], ["C", 0.1653, 0.1635, 0.0142], ["C", 0.3319, 0.4962, 0.014], ["C", 0.4981, 0.8283, 0.0142], ["C", 0.4987, 0.3309, 0.0145], ["C", 0.6658, 0.6639, 0.0142], ["C", 0.8304, 0.9968, 0.0132], ["C", 0.6658, 0.1634, 0.0143], ["C", 0.8324, 0.4971, 0.0141], ["C", 0.0002, 0.8297, 0.0127], ["C", 0.9989, 0.3315, 0.015], ["Si", 0.1663, 0.6671, 0.0564], ["Si", 0.3331, 0.9994, 0.056], ["Si", 0.1666, 0.1662, 0.0567], ["Si", 0.333, 0.4992, 0.0568], ["Si", 0.4997, 0.8324, 0.0567], ["Si", 0.4996, 0.3327, 0.0568], ["Si", 0.6666, 0.6664, 0.0567], ["Si", 0.8324, 0.9993, 0.0564], ["Si", 0.6665, 0.1661, 0.0568], ["Si", 0.8332, 0.4995, 0.0567], ["Si", 0.0004, 0.8323, 0.0561], ["Si", 0.9997, 0.333, 0.0571], ["C", 0.1667, 0.5, 0.0708], ["C", 0.3333, 0.8333, 0.0708], ["C", 0.1667, 1.0, 0.0708], ["C", 0.3333, 0.3333, 0.0708], ["C", 0.5, 0.6667, 0.0708], ["C", 0.5, 0.1667, 0.0708], ["C", 0.6667, 0.5, 0.0708], ["C", 0.8333, 0.8333, 0.0708], ["C", 0.6667, 1.0, 0.0708], ["C", 0.8333, 0.3333, 0.0708], ["C", 0.0, 0.6667, 0.0708], ["C", 0.0, 0.1667, 0.0708], ["Si", 0.1667, 0.5, 0.1135], ["Si", 0.3333, 0.8333, 0.1135], ["Si", 0.1667, 1.0, 0.1135], ["Si", 0.3333, 0.3333, 0.1135], ["Si", 0.5, 0.6667, 0.1135], ["Si", 0.5, 0.1667, 0.1135], ["Si", 0.6667, 0.5, 0.1135], ["Si", 0.8333, 0.8333, 0.1135], ["Si", 0.6667, 1.0, 0.1135], ["Si", 0.8333, 0.3333, 0.1135], ["Si", 0.0, 0.6667, 0.1135], ["Si", 0.0, 0.1667, 0.1135], ["C", 0.1667, 0.6667, 0.1277], ["C", 0.3333, 0.0, 0.1277], ["C", 0.1667, 0.1667, 0.1277], ["C", 0.3333, 0.5, 0.1277], ["C", 0.5, 0.8333, 0.1277], ["C", 0.5, 0.3333, 0.1277], ["C", 0.6667, 0.6667, 0.1277], ["C", 0.8333, 0.0, 0.1277], ["C", 0.6667, 0.1667, 0.1277], ["C", 0.8333, 0.5, 0.1277], ["C", 0.0, 0.8333, 0.1277], ["C", 0.0, 0.3333, 0.1277], ["Si", 0.1667, 0.6667, 0.1702], ["Si", 0.3333, 0.0, 0.1702], ["Si", 0.1667, 0.1667, 0.1702], ["Si", 0.3333, 0.5, 0.1702], ["Si", 0.5, 0.8333, 0.1702], ["Si", 0.5, 0.3333, 0.1702], ["Si", 0.6667, 0.6667, 0.1702], ["Si", 0.8333, 0.0, 0.1702], ["Si", 0.6667, 0.1667, 0.1702], ["Si", 0.8333, 0.5, 0.1702], ["Si", 0.0, 0.8333, 0.1702], ["Si", 0.0, 0.3333, 0.1702], ["C", 1.0, 0.5, 0.1843], ["C", 0.1667, 0.8333, 0.1843], ["C", 0.0, 0.0, 0.1843], ["C", 0.1667, 0.3333, 0.1843], ["C", 0.3333, 0.6667, 0.1843], ["C", 0.3333, 0.1667, 0.1843], ["C", 0.5, 0.5, 0.1843], ["C", 0.6667, 0.8333, 0.1843], ["C", 0.5, 1.0, 0.1843], ["C", 0.6667, 0.3333, 0.1843], ["C", 0.8333, 0.6667, 0.1843], ["C", 0.8333, 0.1667, 0.1843], ["Si", 1.0, 0.5, 0.227], ["Si", 0.1667, 0.8333, 0.227], ["Si", 0.0, 0.0, 0.227], ["Si", 0.1667, 0.3333, 0.227], ["Si", 0.3333, 0.6667, 0.227], ["Si", 0.3333, 0.1667, 0.227], ["Si", 0.5, 0.5, 0.227], ["Si", 0.6667, 0.8333, 0.227], ["Si", 0.5, 1.0, 0.227], ["Si", 0.6667, 0.3333, 0.227], ["Si", 0.8333, 0.6667, 0.227], ["Si", 0.8333, 0.1667, 0.227], ["C", 0.1667, 0.6667, 0.2412], ["C", 0.3333, 0.0, 0.2412], ["C", 0.1667, 0.1667, 0.2412], ["C", 0.3333, 0.5, 0.2412], ["C", 0.5, 0.8333, 0.2412], ["C", 0.5, 0.3333, 0.2412], ["C", 0.6667, 0.6667, 0.2412], ["C", 0.8333, 0.0, 0.2412], ["C", 0.6667, 0.1667, 0.2412], ["C", 0.8333, 0.5, 0.2412], ["C", 0.0, 0.8333, 0.2412], ["C", 0.0, 0.3333, 0.2412], ["H", 0.1667, 0.6667, 0.2653], ["H", 0.3333, 0.0, 0.2653], ["H", 0.1667, 0.1667, 0.2653], ["H", 0.3333, 0.5, 0.2653], ["H", 0.5, 0.8333, 0.2653], ["H", 0.5, 0.3333, 0.2653], ["H", 0.6667, 0.6667, 0.2653], ["H", 0.8333, 0.0, 0.2653], ["H", 0.6667, 0.1667, 0.2653], ["H", 0.8333, 0.5, 0.2653], ["H", 0.0, 0.8333, 0.2653], ["H", 0.0, 0.3333, 0.2653], ["O", 0.1911, 0.375, 0.8643], ["N", 0.5179, 0.6698, 0.7129], ["Ti", 0.9172, 0.1076, 0.8378], ["O", 0.9856, 0.6333, 0.915], ["Ti", 0.1461, 0.1407, 0.9427], ["O", 0.8127, 0.8112, 0.7728], ["O", 0.5785, 0.1229, 0.8489], ["Ti", 0.0129, 0.3425, 0.9341], ["O", 0.8402, 0.6681, 0.6546], ["O", 0.3408, 0.8668, 0.7045], ["Ti", 0.6445, 0.6468, 0.9411], ["N", 0.2545, 0.1795, 0.7535], ["O", 0.0672, 0.6399, 0.7856], ["O", 0.4631, 0.1896, 0.7074], ["Ti", 0.6896, 0.1657, 0.8828], ["O", 0.6703, 0.4945, 0.9169], ["O", 0.0094, 0.6673, 0.697], ["O", 0.8652, 0.6085, 0.7524], ["N", 0.6625, 0.018, 0.908], ["B", 0.1943, 0.0804, 0.7319], ["Ti", 0.8895, 0.4499, 0.7796], ["O", 0.0285, 0.1769, 0.805], ["N", 0.5195, 0.1641, 0.9122], ["Ti", 0.8271, 0.4944, 0.9361], ["Ti", 0.7207, 0.6276, 0.7382], ["O", 0.7518, 0.9503, 0.8265], ["Ti", 0.642, 0.1832, 0.7867], ["O", 0.3553, 0.8103, 0.9162], ["O", 0.1791, 0.5185, 0.7012], ["Ti", 0.5034, 0.3501, 0.6829], ["O", 0.9994, 0.9975, 0.9636], ["O", 0.8138, 0.6451, 0.9627], ["O", 0.8016, 0.3208, 0.8096], ["N", 0.3142, 0.7699, 0.7638], ["Ti", 0.8819, 0.6401, 0.8427], ["N", 0.6595, 0.3244, 0.9614], ["O", 0.0719, 0.2227, 0.9134], ["Ti", 0.9837, 0.8426, 0.6839], ["O", 0.555, 0.4756, 0.7631], ["N", 0.5683, 0.4094, 0.8506], ["Ti", 0.8369, 0.5021, 0.6834], ["O", 0.6586, 0.044, 0.7126], ["N", 0.6473, 0.8048, 0.96], ["N", 0.1619, 0.8346, 0.8865], ["Ti", 0.182, 0.6643, 0.9397], ["O", 0.5123, 0.7445, 0.778], ["B", 0.055, 0.6844, 0.8874], ["N", 0.3325, 0.1755, 0.96], ["O", 0.317, 0.681, 0.6543], ["Ti", 0.3416, 0.5134, 0.719], ["O", 0.8312, 0.17, 0.6542], ["Ti", 0.6972, 0.8836, 0.7877], ["Ti", 0.3186, 0.0175, 0.6846], ["Ti", 0.4932, 0.9396, 0.7449], ["O", 0.358, 0.1756, 0.6547], ["O", 0.1364, 0.8589, 0.7649], ["O", 0.3682, 0.3696, 0.7055], ["Ti", 0.2037, 0.7079, 0.6825], ["O", 0.8851, 0.242, 0.8613], ["N", 0.7304, 0.3103, 0.7551], ["B", 0.1783, 0.7561, 0.7701], ["O", 0.5207, 0.9906, 0.963], ["N", 0.6966, 0.0428, 0.7693], ["O", 0.8366, 0.1816, 0.963], ["Ti", 0.6594, 0.1597, 0.943], ["N", 0.0045, 0.5803, 0.863], ["O", 0.5156, 0.5106, 0.6547], ["N", 0.1549, 0.9956, 0.7071], ["N", 0.1841, 0.0594, 0.9085], ["Ti", 0.9611, 0.765, 0.7847], ["O", 0.8625, 0.3599, 0.7025], ["Ti", 0.4765, 0.2181, 0.8398], ["O", 0.8063, 0.5733, 0.8058], ["Ti", 0.8341, 0.2204, 0.7358], ["O", 0.1232, 0.4932, 0.9101], ["O", 0.5642, 0.6889, 0.9072], ["O", 0.7871, 0.6884, 0.8707], ["O", 0.1415, 0.3273, 0.6545], ["O", 0.3859, 0.355, 0.9032], ["Ti", 0.2823, 0.9618, 0.9214], ["O", 0.8201, 0.318, 0.9154], ["B", 0.3675, 0.6746, 0.7689], ["O", 0.5133, 0.0153, 0.6542], ["Ti", 0.1562, 0.3637, 0.7914], ["N", 0.1861, 0.833, 0.9574], ["O", 0.6732, 0.3578, 0.655], ["Ti", 0.5915, 0.5787, 0.8686], ["N", 0.0027, 0.496, 0.9613], ["Ti", 0.4884, 0.3028, 0.9314], ["O", 0.281, 0.1332, 0.8524], ["O", 0.9952, 0.494, 0.6541], ["Ti", 0.2171, 0.2404, 0.8829], ["Ti", 0.1161, 0.9522, 0.8609], ["O", 0.5621, 0.6279, 0.832], ["O", 0.1099, 0.4588, 0.8186], ["Ti", 0.0539, 0.4321, 0.8581], ["Ti", 0.6444, 0.6893, 0.6821], ["O", 0.9758, 0.2098, 0.7113], ["O", 0.329, 0.3914, 0.8064], ["N", 0.6726, 0.4982, 0.7031], ["N", 0.4623, 0.0726, 0.7594], ["Ti", 0.4504, 0.2503, 0.7532], ["N", 0.1842, 0.8541, 0.6574], ["O", 0.9866, 0.9719, 0.6549], ["N", 0.4991, 0.26, 0.7991], ["O", 0.0116, 0.0551, 0.8639], ["N", 0.6602, 0.8462, 0.6569], ["Ti", 0.5236, 0.4626, 0.8065], ["Ti", 0.0245, 0.3457, 0.6828], ["O", 0.2962, 0.5272, 0.7613], ["O", 0.3209, 0.6546, 0.9637], ["O", 0.1456, 0.3176, 0.964], ["O", 0.987, 0.3488, 0.7631], ["Ti", 0.6688, 0.0145, 0.6731], ["Ti", 0.5377, 0.8397, 0.9264], ["N", 0.0167, 0.8269, 0.8277], ["O", 0.5044, 0.4929, 0.9632], ["N", 0.8172, 0.7838, 0.7072]]}, "definitions": "The barrier for holes is the channel's valence edge less the insulator's, and that for electrons is the insulator's conduction edge less the channel's. By our own rule, the glass's valence edge passes over one filled level for every 20 anions, which in oxides usually puts it 0.2 to 0.7 eV under the highest, and with nitrogen can put it further. Its conduction edge passes over up to as many empty levels that are spread over fewer than ten atoms.", "run_times": ["r²SCAN and HSE06 on the channel's crystal (8 atoms): 8 s on 16 vCPUs (Intel Xeon).", "melt, quench and vibrations of the glass with PET-MAD, 6 runs (108 atoms): 790 to 1,838 s each on 4 vCPUs (AMD EPYC, Intel Xeon).", "r²SCAN relaxation of the glass in the DFT code, 6 runs (108 atoms): 291 to 974 s each on 16 vCPUs (AMD EPYC, Intel Xeon).", "levels of the glass in the DFT code, once with HSE06 and twice with dielectric-dependent PBE0, 6 runs (108 atoms): 263 to 928 s each on 16 vCPUs (AMD EPYC, Intel Xeon).", "melt and quench of the insulator on the channel with PET-MAD, 10 runs (286 atoms): 912 to 1,858 s each on 16 vCPUs (AMD EPYC, Intel Xeon).", "r²SCAN relaxation of the stack in the DFT code, 10 runs (382 atoms): 251 to 550 s each on 16 vCPUs (AMD EPYC, Intel Xeon)."]}